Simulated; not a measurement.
{"material": "Ni₂In₃ with Pd on 2 of 8 Ni sites", "family": "alloyed compounds of solder joints and wire bonds", "design": {"compound": "Ni2In3", "pad_additive": "Pd", "pad_percent": 30, "solder_additive": "none", "solder_percent": 40}, "formula": "Ni3PdIn6", "started_from": "a measured structure of the plain compound (Zeitschrift für Metallkunde 41, 401, 1950; Crystallography Open Database 1538148)", "space_group_of_that_start": "P-3m1", "method": "r²SCAN, at 0 K, with the cell and atoms relaxed and without spin–orbit coupling", "check_against_measurements": {"summary": "For plain compounds the change of volume passed its check against diffraction, where differences between two missed by 1.6 percentage points (root mean square, 106 crystals), or 2.1 for those of Fe and Co (19). So did an additive's effect on it in alloys without Fe or Co, missing by 0.8 in 10 series. The heat was compared with calorimetry on 52 crystals, and on 11 additions, whose effects it missed by 3.7 kJ for each mole of atoms, against a bar of 2.5, and the energy above rivals is unchecked.", "properties": {"change of volume": {"bar": "missed, with an error in an additive's effect of 1.01 percentage points in alloys with Fe or Co, the only ones that missed, against a bar of 1 and 1.7 for predicting no change", "least_change_taken_as_resolved": "2.2 percentage points"}, "heat of reaction": {"bar": "missed, with an error in a change of 11 kJ for each mole of atoms, against a bar of 8 and 27 for predicting no change", "least_change_taken_as_resolved": "11.1 kJ/mol of atoms"}}}, "warnings": "The compound is in the lowest of the ordered structures that were tried, which isn't always the one that is known, and it may form only when hot or under pressure. Most measured compounds of Cu, Ni, Fe and Co give out more heat than is calculated, so a positive heat needn't mean that one doesn't form. The rivals are the elements and a list of binary compounds, calculated in the same way, with no solid solutions or ternary compounds. Phonons aren't tested.", "volume_change_on_forming_from_the_solid_elements_percent": -10.78, "heat_of_formation_kJ_per_mole_of_atoms": -28.89, "energy_above_its_rivals_kJ_per_mole_of_atoms": 0.77, "rivals_lowest_mixture_by_shares_of_the_atoms": {"Ni2In3": 0.75, "Pd2In3": 0.25}, "largest_move_of_an_atom_on_relaxing_angstrom": 0.09, "largest_strain_of_the_cells_shape_percent": 0.1, "passes_the_test_of_stability": true, "test_of_stability": "On relaxing, no atom moves by over 0.6 Å and the cell's shape strains by at most 12%. The crystal also lies at most 5 kJ for each mole of atoms above its rivals, or, if the compound without additives already lies above its own rivals, at most 5 kJ more than that.", "volume_cubic_angstrom_per_atom": 18.211, "density_g_per_cm3": 8.858, "structure_before_relaxing": {"cell_angstrom": [[6.9384, 0.0, 0.0], [2.7021, 6.3906, 0.0], [2.8242, 1.8721, 8.1793]], "symbols": ["Ni", "Ni", "In", "In", "In", "Ni", "Pd", "In", "In", "In", "Pd", "Ni", "In", "In", "In", "Ni", "Ni", "In", "In", "In"], "fractional_positions": [[0.84917, 0.51583, 0.40875], [0.65083, 0.98417, 0.34125], [0.75, 0.75, 0.125], [0.59617, 0.26283, 0.53525], [0.90383, 0.23717, 0.21475], [0.84917, 0.51583, 0.90875], [0.65083, 0.98417, 0.84125], [0.75, 0.75, 0.625], [0.59617, 0.26283, 0.03525], [0.90383, 0.23717, 0.71475], [0.34917, 0.01583, 0.15875], [0.15083, 0.48417, 0.09125], [0.25, 0.25, 0.875], [0.09617, 0.76283, 0.28525], [0.40383, 0.73717, 0.96475], [0.34917, 0.01583, 0.65875], [0.15083, 0.48417, 0.59125], [0.25, 0.25, 0.375], [0.09617, 0.76283, 0.78525], [0.40383, 0.73717, 0.46475]]}, "structure_after_relaxing": {"cell_angstrom": [[6.9539, 0.0012, 0.0019], [2.7093, 6.4002, -0.0034], [2.833, 1.87, 8.1837]], "symbols": ["Ni", "Ni", "In", "In", "In", "Ni", "Pd", "In", "In", "In", "Pd", "Ni", "In", "In", "In", "Ni", "Ni", "In", "In", "In"], "fractional_positions": [[0.84624, 0.50764, 0.41132], [0.65208, 0.98846, 0.34119], [0.758, 0.74261, 0.12919], [0.5919, 0.26278, 0.53271], [0.9018, 0.24244, 0.21464], [0.84486, 0.51562, 0.91002], [0.65868, 0.99072, 0.83688], [0.74958, 0.74443, 0.6222], [0.5969, 0.26566, 0.03822], [0.91347, 0.24474, 0.70969], [0.34132, 0.00928, 0.16312], [0.15514, 0.48438, 0.08998], [0.242, 0.25739, 0.87081], [0.08653, 0.75526, 0.29031], [0.4031, 0.73434, 0.96178], [0.34792, 0.01154, 0.65881], [0.15376, 0.49236, 0.58868], [0.25042, 0.25557, 0.3778], [0.0982, 0.75756, 0.78536], [0.4081, 0.73722, 0.46729]]}, "additives_sites": "One ordered arrangement, the lowest that the learned potential PET-MAD found on relaxing candidates. It also gave the starting volume.", "unused_percentage": "Where the design's additive is \"none\", nothing is added, and the percentage beside it has no effect.", "run_times": ["search of arrangements with the learned potential PET-MAD (20 atoms): 34 s on 16 vCPUs (AMD EPYC).", "r²SCAN relaxation of the cell (20 atoms): 539 s on 16 vCPUs (Intel Xeon).", "r²SCAN relaxation of the cell (20 atoms): 129 s on 60 vCPUs (AMD EPYC).", "r²SCAN bands in the DFT code (20 atoms): 82 s on 60 vCPUs (AMD EPYC)."]}